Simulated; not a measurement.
{"formula": "V2W", "space_group": "Fd-3m", "property": "optical response and colour of a metal", "method": {"name": "r²SCAN", "program": "dft", "known_error": "In our tests on 21 metals, its reflectance near 633 nm missed the measured one by 4 percentage points in the median, but by 19 to 28 in copper, TiN and AuAl₂, and in an earlier test by 38 in VN."}, "notes": ["The spectrum is that of independent particles, without local fields or spin–orbit coupling. The free electrons' damping isn't calculated, but taken as 0.1 eV. The transitions between bands are smeared by 0.1 eV, and their lifetimes, which would smooth peaks and dips, are left out.", "A reflectance is a flat surface's at normal incidence, and the colour is that of its mirror reflection in daylight. They and ε are means over polarisations. The film is free-standing and has that mean ε, and the sunlight is AM1.5G. The sphere is far smaller than the wavelength, and a value for a range is a mean over photon energy. The dip is the lowest clear local minimum from 390 to 750 nm, and its place is only rough.", "The lowest plasmon is taken as the first energy at which ε₁ rises through zero with an ε₂ under 2, or under 5 if that zero is sharp. The strongest peak of energy loss can lie far higher. Over 8 eV ε₁ often grazes zero, so the plasmon can be many eV wide, and another zero could have counted. Its energy hasn't been tested against measurement."], "caution": "The crystal's structure or ground state is in some doubt; see the notes after the results.", "structure": {"origin_choice": 2, "cell": {"a": 6.961}, "sites": [["V", "16c", 0, 0, 0], ["W", "8b", 0.375, 0.375, 0.375]], "relaxed_in": "r²SCAN", "starting_structure": "a calculated one from the Open Quantum Materials Database"}, "values": {"unscreened_plasma_energy_of_free_electrons_eV": 4.46, "lowest_plasmon_eV": 13.23, "interband_onset_eV": null, "reflectance_percent": {"450 nm": 61, "550 nm": 64, "633 nm": 59, "650 nm": 57}, "permittivity_at_633_nm": {"ε1": 17, "ε2": 36}, "dip_in_reflectance": {"wavelength_nm": 670, "reflectance_percent": 56}, "interband_ε2": {"0.5 eV": 23, "0.75 eV": 35, "1 eV": 41, "1.25 eV": 32, "1.5 eV": 39, "2 eV": 39, "3 eV": 20, "5 eV": 26}, "colour_CIELAB": {"L*": 83, "a*": -3, "b*": 1, "C*": 4}, "sunlight_absorbed_by_an_opaque_piece_percent": 40, "daylight_through_a_10_nm_film_percent": 10, "absorption_of_a_small_sphere_in_water_um2_per_um3": {"400 to 700 nm": 8.9, "700 to 1350 nm": 3.2}, "mean_interband_ε2_from_800_to_2500_nm": 35}, "ground_state": {"method": "r²SCAN", "program": "dft", "energy_above_hull_meV_per_atom": 8, "magnetic_order": "none"}, "notes_on_the_results": {"notes": ["The mean ε₁ first rises through zero at 0.59 eV, but with an ε₂ of 36 that is too damped to count as a plasmon. The lowest zero that is sharp, or has little loss, is the plasmon at 13.23 eV.", "Up to 8 eV, the mean ε₂ of the transitions between bands has local peaks of 42 at 1.0 eV, 40 at 1.5 eV, 42 at 2.2 eV and 27 at 4.7 eV. It is already over 1 at 0.3 eV, the lowest energy that is looked at, so no onset is given. A clear window, in which it stays under 1 just above the plasmon, is looked for only where the plasmon lies under 5 eV.", "Between 0.5 and 5 eV, a small sphere of it in water absorbs with its most prominent peak at 3.54 eV, where its cross-section for each volume is 24 μm² per μm³ and ε is −0.23 + 15i. The sphere's plasmon needs ε₁ near −3.5 and a small ε₂.", "The remaining notes are on the crystal's structure and ground state.", "Another structure of this formula, one from Alexandria in space group P-3m1, lies 8 meV per atom below the crystal."]}, "run_times": {"this_property": ["r²SCAN single point with independent-particle optics (6 atoms, 9×9×9 k-mesh, 98 bands, k·p interpolation between the k-points): 36 s on 4 vCPUs (AMD EPYC)."]}}